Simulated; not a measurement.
{"material": "amorphous SiO₂/largely crystalline HfO₂ with an oxide layer of 75% Sr and 25% Mg", "family": "dipole layers between amorphous silica and largely crystalline hafnia", "design": {"dopant": "Mg", "codopant": "Sr", "share": 75}, "added_cations_1e14_per_cm2": {"Mg": 1.81, "Sr": 5.44}, "method": "Learned potentials made this structure. NEP89 quenched the two films, and PET-MAD relaxed them, and then, with every mass set to 25 u, melted the middle of the stack at 5000 K, held it at 3200 K for 4.5 ps, cooled it to 1400 K in 9 ps and then to 100 K, and relaxed it. r²SCAN at 500 eV (PAW, Γ point, dipole correction) then relaxed it for up to 12 steps, towards 0.12 eV/Å. Atoms tagged 0 stayed where the potentials put them, and those tagged 2 moved as one body. The undoped stacks' and crystalline oxides' values were calculated beforehand in the DFT code, with the same PAW files. A threshold shift is the vacuum step of a blank, which is the same stack with a layer of HfO₂, less this stack's.", "check_against_measurements": "This method missed its check: for six elements, differences between mean shifts were 0.32 V off, where 0.25 was allowed and predicting no change gives 0.44. That supports a large change's direction, and not its size. The other quantities are unchecked. Measured with Sr alone, in other stacks: the most negative of five caps of unknown dose (Kirsch et al., Applied Physics Letters, 2008), whose shifts were 0.25 to 0.6 V in size (Sivasubramani et al., VLSI Symposium 2007).", "limits": "There is no silicon channel, gate metal or fixed charge, and the layer was put at the interface by hand. The potentials have no explicit long-range electrostatics. PET-MAD's energies favour large dipoles more than r²SCAN's do, so it probably exaggerates differences between layers. The slab's free faces can set its gap. The melt's height is fixed by an assumed volume for each oxide, which the added thickness mostly repeats.", "note": "This is one small glass. Its step scatters from glass to glass by 0.6 to 1.2 V, depending on the layer, so only the mean of many is a prediction. A state's shares are as the DFT code divides it among the atoms, and another division would give other shares.", "zero_of_the_shifts": "The blank only adds HfO₂ to HfO₂, which should shift nothing, yet its vacuum step lies 0.26 ± 0.05 V from that of the stack with no layer, for an unknown cause. So the zero of these shifts is unsure by about that much, and those from the blank were mostly more negative than the measured ones.", "threshold_shift_of_all_cells_V": {"mean": -1.016, "standard_error": 0.078, "cells": 127, "mean_from_the_stack_with_no_layer": -0.744}, "r2SCAN": {"vacuum_step_hafnia_less_silica_eV": 0.21, "slab_gap_eV": 3.053, "highest_filled_state_shares": {"O": 0.89, "Si": 0.0, "Hf": 0.0, "Sr": 0.09, "Mg": 0.01}, "lowest_empty_state_shares": {"O": 0.64, "Si": 0.13, "Hf": 0.02, "Sr": 0.1, "Mg": 0.11}, "threshold_shift_V": -1.439, "largest_force_left_eV_per_angstrom": 0.091, "dopants": {"Mg": {"effective_coordination_number": 3.6, "oxygen_bond_angstrom": 1.964, "share_of_its_oxygens_on_Si": 0.29, "share_of_its_oxygens_on_Hf": 0.43}, "Sr": {"effective_coordination_number": 4.39, "oxygen_bond_angstrom": 2.467, "share_of_its_oxygens_on_Si": 0.33, "share_of_its_oxygens_on_Hf": 0.57}}, "Si_O_Si_bridges": 46, "oxygens_on_one_Si": 4, "O_O_bonds": 0}, "structure_from_the_learned_potentials": {"cell_angstrom": [10.5, 10.5, 29.0], "elements": "O Si O O Si Si O O O O O Si O Si O Si O O Si O O O O Si Si O Si O Si O Si O O O Si Si O O Si O O O Si O Si O Si Si Si O O O Si Si O O O Si O O O O O O O Si O O O O O O O O O Hf Hf O O O O O O O O Hf O O O O O O O Hf O O O O O O Hf Hf O O O O Hf O Hf Hf O O O Hf Hf O O O O Hf O O O Hf O Hf O O O Hf Hf Hf O Hf O Hf O Hf Hf Hf Hf O O Hf Sr O Sr Mg O O Sr O Mg O Sr O O Sr O Sr", "tags": "1000001100100110001011011011110010101011100100010011000011100010000010102122111222221221122212122111122111111221111212211121222222222211112211111111111111111111", "positions_angstrom": [[8.958, 9.369, 9.707], [5.124, 1.172, 6.287], [5.323, 3.706, 8.625], [8.865, 1.651, 5.99], [7.66, 2.62, 6.508], [10.136, 1.412, 6.96], [7.576, 1.752, 12.517], [3.417, 0.32, 10.618], [8.237, 4.099, 6.256], [4.528, 6.225, 8.631], [10.026, 8.795, 12.064], [8.641, 9.618, 8.116], [7.549, 8.554, 5.265], [3.468, 0.967, 12.105], [2.973, 2.538, 12.07], [0.167, 6.698, 8.651], [8.772, 8.165, 7.414], [3.753, 8.69, 9.092], [2.707, 9.901, 9.467], [9.89, 0.076, 7.838], [9.897, 4.359, 10.218], [5.042, 1.035, 12.593], [0.75, 8.021, 7.854], [9.052, 7.613, 12.71], [10.31, 8.827, 10.466], [2.434, 0.303, 8.15], [6.4, 8.371, 11.352], [5.171, 8.057, 12.317], [2.29, 3.559, 10.978], [3.328, 4.381, 10.071], [5.025, 7.752, 8.675], [9.002, 6.321, 5.446], [6.13, 1.822, 10.345], [10.246, 2.674, 7.988], [9.191, 2.02, 12.303], [6.013, 2.256, 8.821], [9.982, 1.283, 13.444], [3.163, 4.462, 7.227], [10.307, 2.859, 9.633], [1.326, 4.494, 11.95], [6.78, 9.965, 11.395], [3.552, 1.296, 5.906], [1.809, 5.321, 6.925], [8.781, 7.894, 14.232], [9.44, 5.14, 6.474], [1.423, 5.681, 8.478], [2.34, 0.419, 6.541], [10.189, 4.756, 11.793], [8.935, 7.883, 5.806], [7.305, 10.165, 7.392], [1.26, 9.484, 10.134], [9.366, 3.644, 12.663], [4.047, 4.688, 8.619], [1.264, 8.144, 6.305], [5.156, 1.198, 7.924], [0.493, 4.634, 6.205], [6.166, 7.976, 9.787], [6.405, 0.989, 11.7], [9.523, 1.848, 10.68], [9.471, 5.82, 7.952], [0.996, 1.225, 6.135], [10.416, 8.448, 5.402], [9.816, 6.152, 12.479], [2.024, 6.709, 6.059], [6.22, 2.295, 5.796], [6.49, 9.203, 6.344], [7.465, 2.416, 8.113], [5.609, 8.139, 7.199], [10.382, 7.223, 10.117], [2.268, 9.375, 6.018], [1.383, 2.672, 9.984], [5.518, 10.246, 5.609], [4.446, 5.072, 23.685], [5.495, 10.196, 18.119], [6.93, 10.32, 21.918], [8.405, 3.321, 23.304], [9.368, 6.831, 19.662], [5.579, 1.531, 20.033], [2.809, 6.881, 17.9], [1.68, 3.317, 21.919], [4.448, 8.569, 23.682], [6.928, 3.322, 21.922], [9.653, 3.329, 21.717], [4.448, 1.57, 23.682], [1.31, 8.358, 16.181], [5.816, 5.072, 22.212], [4.406, 10.323, 21.725], [8.258, 3.128, 17.817], [8.328, 5.032, 19.546], [1.681, 6.817, 21.921], [2.006, 1.565, 23.732], [9.7, 1.573, 23.671], [0.249, 10.359, 17.949], [0.567, 5.068, 22.204], [0.235, 6.868, 18.21], [7.26, 8.572, 23.733], [2.005, 5.065, 23.734], [0.353, 1.502, 20.024], [5.541, 8.53, 20.091], [6.527, 1.476, 16.262], [1.544, 1.452, 18.071], [0.57, 8.567, 22.201], [4.402, 6.823, 21.726], [5.562, 5.138, 20.09], [4.213, 8.546, 15.195], [0.578, 3.296, 18.158], [6.886, 1.524, 18.215], [3.121, 4.849, 19.316], [6.876, 8.588, 18.559], [0.571, 1.567, 22.201], [7.261, 1.57, 23.732], [3.145, 1.8, 19.283], [8.117, 7.053, 17.959], [9.452, 10.344, 19.593], [4.449, 3.35, 19.651], [2.006, 8.569, 23.732], [3.06, 8.524, 19.772], [6.93, 6.82, 21.922], [1.683, 10.318, 21.916], [1.431, 5.214, 18.215], [8.257, 8.579, 20.017], [5.61, 6.832, 18.026], [9.699, 5.073, 23.678], [9.51, 3.254, 19.529], [9.701, 8.569, 23.673], [8.406, 6.819, 23.305], [4.401, 3.326, 21.727], [9.653, 6.822, 21.717], [7.259, 5.07, 23.735], [3.151, 3.316, 23.311], [8.407, 10.319, 23.302], [5.818, 1.57, 22.21], [9.656, 10.321, 21.717], [3.153, 10.317, 23.308], [0.311, 8.641, 20.013], [6.944, 5.094, 18.018], [2.82, 10.222, 17.958], [4.199, 6.77, 19.498], [3.152, 6.817, 23.311], [5.819, 8.571, 22.21], [4.13, 10.296, 19.578], [8.334, 1.576, 19.803], [0.307, 5.093, 20.058], [1.553, 8.597, 18.237], [0.757, 10.338, 14.861], [2.055, 1.694, 16.146], [8.061, 2.93, 15.361], [2.894, 7.112, 15.888], [7.686, 7.505, 11.837], [3.758, 5.668, 14.874], [5.824, 6.707, 14.754], [1.152, 5.205, 16.252], [3.882, 8.903, 13.386], [7.364, 5.161, 16.078], [9.722, 6.718, 16.028], [5.67, 3.412, 18.09], [8.029, 10.219, 18.06], [4.352, 0.317, 16.029], [2.781, 0.03, 13.217], [2.314, 3.902, 14.693]]}, "structure_after_r2SCAN": {"cell_angstrom": [10.5, 10.5, 29.0], "elements": "O Si O O Si Si O O O O O Si O Si O Si O O Si O O O O Si Si O Si O Si O Si O O O Si Si O O Si O O O Si O Si O Si Si Si O O O Si Si O O O Si O O O O O O O Si O O O O O O O O O Hf Hf O O O O O O O O Hf O O O O O O O Hf O O O O O O Hf Hf O O O O Hf O Hf Hf O O O Hf Hf O O O O Hf O O O Hf O Hf O O O Hf Hf Hf O Hf O Hf O Hf Hf Hf Hf O O Hf Sr O Sr Mg O O Sr O Mg O Sr O O Sr O Sr", "tags": "1000001100100110001011011011110010101011100100010011000011100010000010102122111222221221122212122111122111111221111212211121222222222211112211111111111111111111", "positions_angstrom": [[8.985, 9.37, 9.701], [5.124, 1.172, 6.287], [5.323, 3.706, 8.625], [8.865, 1.651, 5.99], [7.66, 2.62, 6.508], [10.136, 1.412, 6.96], [7.631, 1.714, 12.473], [3.495, 0.337, 10.54], [8.237, 4.099, 6.256], [4.528, 6.225, 8.631], [10.038, 8.762, 12.064], [8.641, 9.618, 8.116], [7.549, 8.554, 5.265], [3.528, 0.882, 12.062], [3.006, 2.455, 12.03], [0.167, 6.698, 8.651], [8.772, 8.165, 7.414], [3.753, 8.69, 9.092], [2.723, 9.903, 9.463], [9.89, 0.076, 7.838], [9.954, 4.364, 10.194], [5.088, 1.018, 12.575], [0.75, 8.021, 7.854], [9.034, 7.568, 12.644], [10.33, 8.831, 10.473], [2.434, 0.303, 8.15], [6.45, 8.348, 11.263], [5.192, 7.999, 12.144], [2.315, 3.491, 10.961], [3.327, 4.346, 10.054], [5.025, 7.752, 8.675], [9.002, 6.321, 5.446], [6.152, 1.797, 10.33], [10.246, 2.674, 7.988], [9.238, 1.971, 12.208], [6.013, 2.256, 8.821], [10.094, 1.214, 13.274], [3.163, 4.462, 7.227], [10.33, 2.86, 9.614], [1.368, 4.435, 11.931], [6.834, 9.938, 11.369], [3.552, 1.296, 5.906], [1.809, 5.321, 6.925], [8.629, 7.81, 14.137], [9.44, 5.14, 6.474], [1.423, 5.681, 8.478], [2.34, 0.419, 6.541], [10.237, 4.721, 11.782], [8.935, 7.883, 5.806], [7.305, 10.165, 7.392], [1.288, 9.487, 10.153], [9.388, 3.595, 12.594], [4.047, 4.688, 8.619], [1.264, 8.144, 6.305], [5.156, 1.198, 7.924], [0.493, 4.634, 6.205], [6.235, 8.01, 9.685], [6.447, 0.955, 11.682], [9.499, 1.834, 10.579], [9.471, 5.82, 7.952], [0.996, 1.225, 6.135], [10.416, 8.448, 5.402], [9.862, 6.12, 12.473], [2.024, 6.709, 6.059], [6.22, 2.295, 5.796], [6.49, 9.203, 6.344], [7.465, 2.416, 8.113], [5.609, 8.139, 7.199], [10.405, 7.228, 10.112], [2.268, 9.375, 6.018], [1.397, 2.621, 9.964], [5.518, 10.246, 5.609], [4.715, 4.956, 23.282], [5.733, 10.081, 17.735], [7.199, 10.205, 21.515], [8.674, 3.206, 22.902], [9.608, 6.724, 19.277], [5.847, 1.425, 19.631], [3.034, 6.766, 17.552], [1.949, 3.202, 21.516], [4.717, 8.454, 23.279], [7.196, 3.207, 21.519], [9.922, 3.214, 21.314], [4.717, 1.455, 23.279], [1.469, 8.21, 15.801], [6.084, 4.956, 21.809], [4.674, 10.208, 21.322], [8.469, 3.038, 17.46], [8.586, 4.918, 19.186], [1.949, 6.702, 21.518], [2.275, 1.45, 23.329], [9.969, 1.458, 23.268], [0.481, 10.276, 17.519], [0.836, 4.953, 21.801], [0.468, 6.738, 17.827], [7.529, 8.457, 23.33], [2.274, 4.95, 23.331], [0.614, 1.382, 19.626], [5.796, 8.405, 19.684], [6.735, 1.352, 15.902], [1.795, 1.352, 17.746], [0.839, 8.452, 21.799], [4.671, 6.708, 21.324], [5.838, 5.027, 19.665], [4.344, 8.425, 15.015], [0.808, 3.192, 17.772], [7.117, 1.401, 17.843], [3.382, 4.728, 18.925], [7.126, 8.478, 18.161], [0.839, 1.452, 21.798], [7.53, 1.455, 23.329], [3.405, 1.681, 18.935], [8.349, 6.922, 17.595], [9.697, 10.232, 19.193], [4.698, 3.234, 19.262], [2.275, 8.454, 23.33], [3.314, 8.408, 19.388], [7.198, 6.705, 21.52], [1.952, 10.203, 21.513], [1.678, 5.098, 17.869], [8.506, 8.478, 19.618], [5.836, 6.728, 17.6], [9.968, 4.958, 23.275], [9.752, 3.146, 19.147], [9.969, 8.454, 23.27], [8.675, 6.704, 22.903], [4.669, 3.211, 21.324], [9.922, 6.707, 21.314], [7.527, 4.955, 23.332], [3.42, 3.202, 22.908], [8.676, 10.204, 22.9], [6.086, 1.455, 21.808], [9.925, 10.206, 21.314], [3.422, 10.202, 22.906], [0.566, 8.541, 19.597], [7.175, 4.968, 17.692], [3.039, 10.117, 17.603], [4.46, 6.668, 19.104], [3.421, 6.702, 22.908], [6.087, 8.456, 21.807], [4.38, 10.179, 19.196], [8.592, 1.459, 19.409], [0.561, 4.978, 19.668], [1.795, 8.478, 17.859], [0.848, 10.295, 14.774], [2.308, 1.612, 15.828], [8.206, 2.875, 15.036], [3.028, 6.913, 15.552], [7.742, 7.449, 11.672], [3.976, 5.624, 14.43], [6.039, 6.689, 14.631], [1.457, 5.134, 15.892], [3.809, 8.621, 13.244], [7.574, 5.058, 15.746], [9.933, 6.537, 15.673], [5.879, 3.301, 17.673], [8.268, 10.11, 17.667], [4.571, 0.208, 15.665], [2.845, -0.142, 13.078], [2.666, 3.751, 14.473]]}, "run_times": ["melt and quench of 2 cells with the learned potential PET-MAD, 64 runs (160 atoms): 2,063 to 6,401 s each on 4 vCPUs (AMD EPYC, Intel Xeon).", "r²SCAN relaxation, 127 runs (160 atoms): 87 to 799 s each on 16 vCPUs (AMD EPYC, Intel Xeon).", "HSE06 single point, 4 runs (160 atoms): 402 to 529 s each on 16 vCPUs (AMD EPYC)."]}